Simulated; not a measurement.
{"formula": "AgHg3SbO6", "space_group": "R-3c", "property": "dielectric response", "method": {"name": "r²SCAN perturbation theory, at 0 K", "program": "dft", "known_error": "In our tests against measurements, in r²SCAN, electronic permittivities under 5, in transition metals' compounds, were typically 10% off (4 crystals), and static ones under 20 were 4% off (85, mostly measured at room temperature)."}, "notes": ["In our tests on crystals that have gaps under 1.5 eV and no Pb or Bi, the electronic permittivity was up to 40% off.", "The indices and the reflectance, at normal incidence, hold well below the gap and above the vibrations, and the polarisability is by Clausius and Mossotti's relation. A single permittivity is a mean over directions, and the single index and the reflectance follow from the mean electronic permittivity. The principal indices are listed lowest first, and the birefringence is their spread.", "Tensors have x along a and y in the plane of a and b, and a Born tensor is that of the atom at its site's listed position, with a row for each direction of the field.", "The listed frequencies are harmonic, at Γ and transverse, with each degenerate set given once. Stability away from Γ wasn't calculated.", "The values leave out spin–orbit coupling.", "The remaining notes are on the crystal's structure and ground state.", "r²SCAN puts Cu's and Ag's filled d levels too high, so such a compound's gap is typically 0.8 to 1.5 eV too narrow, and can close."], "caution": "Some of these results are doubtful; see the notes after them.", "structure": {"cell": {"a": 9.655, "c": 12.609}, "sites": [["Ag", "6a", 0, 0, 0.25], ["Hg", "18e", 0.3427, 0, 0.25], ["Sb", "6b", 0, 0, 0], ["O", "36f", 0.0914, 0.193, 0.4062]], "relaxed_in": "r²SCAN", "starting_structure": "a measured one from the Crystallography Open Database"}, "values": {"static_permittivity": 11.9, "electronic_permittivity": 4.8, "ionic_permittivity": 7.06, "refractive_index": 2.19, "principal_refractive_indices": [2.101, 2.235, 2.235], "birefringence": 0.134, "reflectance_below_the_gap": 0.139, "electronic_polarisability_Å3_per_formula_unit": 22.6, "static_permittivity_tensor": [[13.0, 0, 0], [0, 13.0, 0], [0, 0, 9.57]], "electronic_permittivity_tensor": [[5.0, 0, 0], [0, 5.0, 0], [0, 0, 4.42]], "born_charges_e": [{"site": "Ag", "mean": 1.36, "tensor": [[1.08, 0, 0], [0, 1.08, 0], [0, 0, 1.91]]}, {"site": "Hg", "mean": 1.98, "tensor": [[1.5, 0, 0], [0, 2.96, -0.07], [0, 0.1, 1.47]]}, {"site": "Sb", "mean": 4.63, "tensor": [[4.7, -1.23, 0], [1.23, 4.7, 0], [0, 0, 4.49]]}, {"site": "O", "mean": -1.99, "tensor": [[-1.86, -0.55, 0.06], [-0.22, -2.3, 0.37], [-0.02, 0.29, -1.8]]}], "infrared_active_frequencies_cm-1": [27, 49, 68, 75, 103, 151, 180, 184, 255, 261, 263, 471, 473, 487, 586, 604, 621], "permittivity_that_each_adds": [2.74, 0.41, 0.06, 0.18, 0.03, 0.11, 0.44, 0.39, 0.11, 0.73, 0.27, 0.73, 0.31, 0.02, 0.05, 0.44, 0.02], "other_optical_frequencies_cm-1": [28, 55, 60, 64, 68, 69, 84, 99, 126, 133, 154, 204, 279, 285, 319, 437, 466, 472, 476, 490, 595, 601, 606, 650, 676], "highest_polar_longitudinal_frequency_cm-1": 661}, "ground_state": {"method": "r²SCAN", "program": "dft", "energy_above_hull_meV_per_atom": 16, "magnetic_order": "none"}, "notes_on_the_results": {"notes": ["The least direct gap is only 1.18 eV in r²SCAN, whose gaps are usually too narrow, so the electronic permittivity and the figures that grow with it may be too large. In our tests r²SCAN's ε∞ was 7% above measurement in GaAs, but 29% in Cu₂O, whose band edge has d states.", "Of the 7.06 that the ions add to the mean permittivity, 2.74 comes from the vibration at 27 cm⁻¹ (kinetic energy 84% Ag), 0.73 from that at 471 cm⁻¹ (89% O) and 0.73 from that at 261 cm⁻¹ (83% O and 16% Sb). The polar vibrations' mean frequency, weighted by what each adds and taken over inverse squares, is 41 cm⁻¹.", "The lowest optical vibration's kinetic energy is 84% Ag, and the highest one's 96% O.", "The structure's symmetry forbids piezoelectricity."]}, "run_times": {"this_property": ["r²SCAN DFPT Γ-point phonons, permittivity and Born charges with their ground state (22 atoms, 80 k-points, further k-points of its own for the field's response): 91 s on 16 vCPUs (AMD EPYC).", "r²SCAN DFPT Γ-point phonons with their ground state (22 atoms, 250 k-points): 2.7 min on 16 vCPUs (AMD EPYC).", "Together these used 68 vCPU-minutes."]}}